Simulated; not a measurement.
{"formula": "Sn2Ta2O7", "space_group": "Fd-3m", "property": "an insulator's gap by GW with its levels iterated, and r²SCAN's screening held", "method": {"name": "evGW₀, starting from the crystal as relaxed in r²SCAN", "program": "VASP 6.6.1; our DFT code", "as_run": ["evGW₀, by VASP on top of our DFT code's G₀W₀, on the structure that r²SCAN relaxed in our DFT code, without spin–orbit coupling or phonons. The levels in G are iterated, while the orbitals and the screening stay r²SCAN's."], "by_quantity": ["band gap, least direct gap: evGW₀"], "in_general": "The quasiparticle levels are put back into the Green's function until they reproduce themselves, while the orbitals and the screening stay r²SCAN's. That suits s and p semiconductors, and fails where r²SCAN's bands are poor. Spin–orbit coupling and phonons are left out. On nine simple solids it missed measured gaps, with phonons' effect removed, by 0.1 eV on average and 0.4 at worst. Our DFT code calculates the first step and VASP the further cycles. Our own scripts extrapolate the first step in plane waves and k-points, add the cycles' change, and interpolate onto denser bands."}, "notes": ["evGW₀, by VASP on top of our DFT code's G₀W₀, on the structure that r²SCAN relaxed in our DFT code, without spin–orbit coupling or phonons. The levels in G are iterated, while the orbitals and the screening stay r²SCAN's."], "structure": {"origin_choice": 2, "cell": {"a": 10.629}, "sites": [["Sn", "16c", 0, 0, 0], ["Ta", "16d", 0.5, 0.5, 0.5], ["O", "8a", 0.125, 0.125, 0.125], ["O", "48f", 0.4377, 0.125, 0.125]], "relaxed_in": "r²SCAN", "starting_structure": "a calculated one from the Materials Project"}, "values": {"band_gap_by_evGW₀_in_eV": 2.81, "least_direct_gap_by_evGW₀_in_eV": 2.94}, "notes_on_the_results": {"notes": ["Band gap by evGW₀: 2.81 eV, indirect, from L to Γ. The least direct gap is 2.94 eV, at L.", "Between the two edge states r²SCAN gives a gap of 1.65 eV, one step of GW from it gives 2.64 and evGW₀ gives 2.81.", "One step keeps only the share Z of the correction, 0.76 at the top and 0.77 at the bottom, and iterating the levels restores part of the rest.", "Convergence: the first step is our DFT code's, extrapolated in its k-mesh and basis, with a remainder that is fitted to higher cutoffs in small cells. What the cycles add to it is VASP's, on 8 k-points with the screening cut off at 100 eV. The numerical error is about ±0.08 eV, its largest part from the first step's extrapolations.", "Spin–orbit coupling narrows r²SCAN's gap by 0.05 eV, which isn't included."], "on_the_method": {"caveats": ["The numerical error is about ±0.08 eV, its largest part from the first step's extrapolations."], "uncertainty_of_the_calculation": {"band gap": "0.08 eV"}}}, "run_times": {"this_calculation": ["Our DFT code, G₀W₀@r²SCAN quasiparticle energies with their ground state, 5 runs (22 atoms): from 8 s (1 k-point, 778 bands, 100 eV screening cutoff) to 52 s (1 k-point, 1,585 bands, 165 eV screening cutoff) on 4 vCPUs, summing to 2.6 min.", "Our DFT code, G₀W₀@r²SCAN quasiparticle energies with their ground state, 2 runs (22 atoms): 16 s (32 k-points, 778 bands, 100 eV screening cutoff) and 24 s (1 k-point, 2,998 bands, 260 eV screening cutoff) on 16 vCPUs (AMD EPYC).", "Our DFT code, r²SCAN single point with band energies, 2 runs (22 atoms, 3×3×3 k-mesh, bands at 1 k-point): 5 to 10 s each on 4 vCPUs.", "Our DFT code, r²SCAN+SOC single point with band energies (22 atoms, 3×3×3 k-mesh, with a search for the band edges over many further k-points): 9 s on 16 vCPUs (AMD EPYC)."]}}